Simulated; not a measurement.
{"material": "amorphous CaO on InP", "family": "amorphous insulators on silicon, germanium and other cubic channels", "design": {"channel": "InP", "host": "Ca", "guest": null, "share": 0.3, "nitrogen": 0}, "what": "one periodic stack of amorphous CaO and InP(001), with two interfaces", "formula": "Ca77In48O89P40", "method": "A stack is periodic, with two abrupt interfaces on InP(001), and has no native oxide, interlayer, hydrogen or fixed charge. Both of the channel's faces end in In. The insulator has just enough extra anions to take the electrons of the faces' cut bonds. The insulator was melted and quenched between the faces by the learned potential PET-MAD, with every mass set to 25 u, under restraints that keep the channel whole, its back bonds free of anions, the anions apart and the film unpolarised. Then r²SCAN relaxed it for up to about eight steps at one k-point, with the channel's inner planes held, and lined up the two sides by the potentials at their atoms. The insulator's edges are medians over 6 cells of the glass alone, which PET-MAD quenched and r²SCAN relaxed. They are from PBE0 with 1/ε∞ of exact exchange, in one snapshot of PET-MAD's zero-point and 300 K vibrations. The channel's edges are HSE06's at r²SCAN's lattice, with the valence edge raised as spin–orbit coupling raises r²SCAN's. The code is our DFT code, but for the channel's lattice and spin–orbit shift and the glass's ε∞, which are VASP's.", "check_against_measurements": {"summary": "This method failed its check, against internal photoemission from one group on 12 channels and photoemission from seven groups on silicon. Between channels, a change in the insulator's conduction edge over the channel's valence edge was 0.68 eV off (root mean square), where 0.5 was allowed and predicting no change gives 0.70. A change of insulator was 0.69 eV off for electrons, against 0.64, and 0.87 for holes, against 0.92. Without silica, both were about twice as far off as predicting no change. Against internal photoemission, the conduction edges of insulators other than silica lay 0.5 eV too low on silicon, on average, and 0.5 eV too high on germanium. Barriers for holes were 0.7 eV too high on average, and Al₂O₃'s and HfO₂'s on silicon 0.9 to 2.3 eV too high. Nine of the alloy channels weren't compared, SiGe among them. The channel's gap, which the barrier for electrons subtracts, is unchecked, as are the density, the permittivity and the bonds.", "properties": {}}, "caveats": ["The potential feels no long-range field, and it sets where the ions near the interface end up, and so the interface's dipole. Melting eight pairs again in r²SCAN moved their mean barriers by up to 0.7 eV, and the standard errors leave that out.", "A stack has a gap if r²SCAN gives it over 0.3 eV at its one k-point. The others are averaged in, and the mean is unsound if they are the majority.", "By our own rule, a cell is partly crystallised if its cations' strongest Bragg peak is over half a perfect crystal's. Glassy ones have 0.15 to 0.4 of it, and some lie between.", "The hybrid's gaps of these glasses can miss those of real films by about 2 eV either way. Silica's is 9.9 eV against a measured 8.9 (Afanas'ev and Stesmans, 2000)."], "this_stack": {"electron_barrier_ev": 2.128, "hole_barrier_ev": 1.31, "r2scan_gap_at_one_k_point_ev": 1.408}, "mean_of_all_stacks": {"electron_barrier_ev": 1.958, "hole_barrier_ev": 1.481, "percent_with_a_gap": 100.0}, "partly_crystallised": false, "strongest_bragg_peak_of_the_cations": 0.215, "mean_atom_of_the_channel_faces": {"bonds_to_insulator_anions": 2.125, "bonds_to_insulator_cations": 0.125, "bonds_along_the_face": 0.0, "share_with_under_four_bonds": 0.0}, "largest_force_left_ev_angstrom": 0.614, "quench_ps": 13.8, "structure_from_learned_potential": {"lattice_angstrom": [[11.81, 0.0, 0.0], [0.0, 11.81, 0.0], [0.0, 0.0, 42.548]], "sites_fractional": [["In", 0.0132, 0.9891, 0.3511], ["In", 0.2798, 0.2561, 0.3475], ["In", 0.9962, 0.4841, 0.3411], ["In", 0.2301, 0.7189, 0.3458], ["In", 0.5473, 0.0483, 0.3461], ["In", 0.7704, 0.27, 0.3459], ["In", 0.4784, 0.5012, 0.3438], ["In", 0.7758, 0.7914, 0.3433], ["P", 0.1348, 0.3611, 0.3125], ["P", 0.3871, 0.1246, 0.312], ["P", 0.1336, 0.874, 0.3126], ["P", 0.3729, 0.63, 0.309], ["P", 0.6277, 0.3837, 0.3129], ["P", 0.8878, 0.1236, 0.3163], ["P", 0.6317, 0.8921, 0.311], ["P", 0.8729, 0.6282, 0.312], ["In", 0.0015, 0.2468, 0.2776], ["In", 0.2537, 0.0, 0.2776], ["In", 0.0032, 0.7527, 0.2778], ["In", 0.2478, 0.4972, 0.2766], ["In", 0.506, 0.2562, 0.2771], ["In", 0.761, 0.0103, 0.2767], ["In", 0.5056, 0.7575, 0.2769], ["In", 0.7511, 0.5039, 0.277], ["P", 0.125, 0.125, 0.2429], ["P", 0.375, 0.375, 0.2429], ["P", 0.125, 0.625, 0.2429], ["P", 0.375, 0.875, 0.2429], ["P", 0.625, 0.125, 0.2429], ["P", 0.875, 0.375, 0.2429], ["P", 0.625, 0.625, 0.2429], ["P", 0.875, 0.875, 0.2429], ["In", 0.0, 0.0, 0.2082], ["In", 0.25, 0.25, 0.2082], ["In", 0.0, 0.5, 0.2082], ["In", 0.25, 0.75, 0.2082], ["In", 0.5, 0.0, 0.2082], ["In", 0.75, 0.25, 0.2082], ["In", 0.5, 0.5, 0.2082], ["In", 0.75, 0.75, 0.2082], ["P", 0.125, 0.375, 0.1735], ["P", 0.375, 0.125, 0.1735], ["P", 0.125, 0.875, 0.1735], ["P", 0.375, 0.625, 0.1735], ["P", 0.625, 0.375, 0.1735], ["P", 0.875, 0.125, 0.1735], ["P", 0.625, 0.875, 0.1735], ["P", 0.875, 0.625, 0.1735], ["In", 0.0, 0.25, 0.1388], ["In", 0.25, 0.0, 0.1388], ["In", 0.0, 0.75, 0.1388], ["In", 0.25, 0.5, 0.1388], ["In", 0.5, 0.25, 0.1388], ["In", 0.75, 0.0, 0.1388], ["In", 0.5, 0.75, 0.1388], ["In", 0.75, 0.5, 0.1388], ["P", 0.125, 0.125, 0.1041], ["P", 0.375, 0.375, 0.1041], ["P", 0.125, 0.625, 0.1041], ["P", 0.375, 0.875, 0.1041], ["P", 0.625, 0.125, 0.1041], ["P", 0.875, 0.375, 0.1041], ["P", 0.625, 0.625, 0.1041], ["P", 0.875, 0.875, 0.1041], ["In", 0.0064, 0.9949, 0.0681], ["In", 0.2552, 0.2476, 0.0686], ["In", 0.9926, 0.509, 0.0678], ["In", 0.2434, 0.7568, 0.068], ["In", 0.5048, 0.9939, 0.0679], ["In", 0.7498, 0.2503, 0.0702], ["In", 0.4984, 0.5005, 0.0691], ["In", 0.7495, 0.7511, 0.0663], ["P", 0.1261, 0.375, 0.0342], ["P", 0.3912, 0.1286, 0.0324], ["P", 0.1177, 0.8709, 0.0296], ["P", 0.3746, 0.6298, 0.0341], ["P", 0.6227, 0.3706, 0.0346], ["P", 0.8779, 0.1264, 0.0366], ["P", 0.6189, 0.8693, 0.0281], ["P", 0.8843, 0.645, 0.0298], ["In", 0.9784, 0.2704, 0.0018], ["In", 0.2705, 0.9874, 0.0024], ["In", 0.9942, 0.7705, 0.9752], ["In", 0.2191, 0.5335, 0.0028], ["In", 0.5546, 0.209, 0.9957], ["In", 0.7607, 0.0011, 0.999], ["In", 0.471, 0.7562, 0.9913], ["In", 0.7634, 0.4947, 0.005], ["O", 0.5917, 0.5032, 0.4983], ["O", 0.876, 0.4941, 0.7113], ["O", 0.3863, 0.3782, 0.3668], ["O", 0.7695, 0.9586, 0.6381], ["O", 0.5389, 0.5495, 0.3867], ["O", 0.4546, 0.5917, 0.5667], ["Ca", 0.3624, 0.4351, 0.5887], ["Ca", 0.2611, 0.9079, 0.9308], ["Ca", 0.5242, 0.7641, 0.6788], ["Ca", 0.7967, 0.5097, 0.5108], ["O", 0.919, 0.8512, 0.3644], ["O", 0.9528, 0.4778, 0.4786], ["O", 0.112, 0.5992, 0.3615], ["Ca", 0.3248, 0.4146, 0.4839], ["Ca", 0.4592, 0.363, 0.7407], ["O", 0.8692, 0.6085, 0.4214], ["Ca", 0.2164, 0.657, 0.8534], ["O", 0.3158, 0.9893, 0.442], ["Ca", 0.6824, 0.5414, 0.7055], ["Ca", 0.7793, 0.9152, 0.6897], ["Ca", 0.615, 0.2106, 0.5841], ["Ca", 0.8629, 0.4103, 0.4363], ["Ca", 0.1308, 0.8397, 0.5768], ["O", 0.4816, 0.3334, 0.6904], ["Ca", 0.1278, 0.7574, 0.6874], ["O", 0.8328, 0.1857, 0.5883], ["O", 0.2421, 0.6768, 0.8011], ["Ca", 0.5715, 0.6985, 0.5299], ["O", 0.287, 0.4466, 0.7247], ["O", 0.8858, 0.9162, 0.9758], ["O", 0.335, 0.1076, 0.5106], ["O", 0.7625, 0.676, 0.5354], ["Ca", 0.9054, 0.6935, 0.7256], ["Ca", 0.8404, 0.0719, 0.473], ["Ca", 0.4874, 0.4679, 0.9696], ["Ca", 0.364, 0.1675, 0.6118], ["Ca", 0.0015, 0.9485, 0.7288], ["O", 0.5684, 0.5529, 0.664], ["O", 0.1644, 0.0128, 0.5576], ["Ca", 0.639, 0.3002, 0.4756], ["O", 0.8816, 0.4288, 0.5509], ["O", 0.5501, 0.1711, 0.6342], ["Ca", 0.0171, 0.5027, 0.9452], ["O", 0.203, 0.2701, 0.5928], ["Ca", 0.5298, 0.5488, 0.4477], ["O", 0.1038, 0.6589, 0.7367], ["Ca", 0.8436, 0.235, 0.5355], ["O", 0.0814, 0.8701, 0.9395], ["O", 0.1074, 0.6204, 0.5688], ["O", 0.5081, 0.9642, 0.3867], ["O", 0.9201, 0.6714, 0.9383], ["Ca", 0.5178, 0.7595, 0.3893], ["Ca", 0.9921, 0.9171, 0.435], ["Ca", 0.0506, 0.7432, 0.9018], ["Ca", 0.5465, 0.3339, 0.3998], ["O", 0.643, 0.1772, 0.3712], ["Ca", 0.6088, 0.3521, 0.6493], ["O", 0.6118, 0.0238, 0.5735], ["O", 0.0273, 0.6686, 0.8456], ["O", 0.283, 0.4511, 0.9629], ["Ca", 0.9009, 0.6415, 0.5744], ["Ca", 0.2749, 0.7236, 0.4319], ["O", 0.0191, 0.4334, 0.6145], ["O", 0.7999, 0.9635, 0.4292], ["O", 0.0745, 0.5879, 0.6704], ["O", 0.4534, 0.331, 0.4459], ["O", 0.0594, 0.2308, 0.5321], ["O", 0.3752, 0.9737, 0.605], ["O", 0.095, 0.7501, 0.4302], ["O", 0.2663, 0.4324, 0.5339], ["O", 0.6313, 0.4087, 0.5977], ["Ca", 0.3952, 0.4962, 0.6791], ["Ca", 0.0609, 0.1385, 0.5837], ["O", 0.4377, 0.2761, 0.5708], ["O", 0.2712, 0.1944, 0.3919], ["Ca", 0.0735, 0.4179, 0.5623], ["O", 0.8671, 0.3994, 0.3683], ["O", 0.3826, 0.1466, 0.731], ["O", 0.1, 0.0057, 0.3917], ["O", 0.8145, 0.5901, 0.6176], ["Ca", 0.3927, 0.1522, 0.4631], ["Ca", 0.887, 0.2926, 0.7031], ["O", 0.8345, 0.2644, 0.4735], ["Ca", 0.0815, 0.1024, 0.6763], ["O", 0.1254, 0.5499, 0.9001], ["O", 0.697, 0.1437, 0.9746], ["Ca", 0.9844, 0.5058, 0.8707], ["Ca", 0.8276, 0.39, 0.6006], ["O", 0.2908, 0.4792, 0.6349], ["Ca", 0.3779, 0.7673, 0.6021], ["O", 0.0298, 0.0716, 0.4654], ["Ca", 0.6503, 0.052, 0.4153], ["O", 0.545, 0.7497, 0.4412], ["Ca", 0.9111, 0.5082, 0.656], ["O", 0.4624, 0.6473, 0.9537], ["O", 0.3615, 0.8756, 0.9742], ["Ca", 0.2788, 0.9565, 0.6499], ["Ca", 0.0304, 0.3046, 0.4847], ["Ca", 0.6126, 0.0538, 0.5215], ["O", 0.8978, 0.4117, 0.9828], ["O", 0.6519, 0.2574, 0.5279], ["O", 0.2983, 0.796, 0.5551], ["Ca", 0.8377, 0.1383, 0.6418], ["O", 0.8937, 0.8057, 0.4737], ["O", 0.2159, 0.0764, 0.9621], ["Ca", 0.5633, 0.9663, 0.6232], ["Ca", 0.9884, 0.6503, 0.4633], ["Ca", 0.625, 0.6042, 0.6151], ["O", 0.9768, 0.2184, 0.9554], ["O", 0.896, 0.0878, 0.6987], ["O", 0.46, 0.2814, 0.9615], ["Ca", 0.7952, 0.9947, 0.5794], ["Ca", 0.9441, 0.8741, 0.6328], ["O", 0.1907, 0.7905, 0.631], ["O", 0.945, 0.8279, 0.6873], ["O", 0.8009, 0.326, 0.6573], ["Ca", 0.2848, 0.6294, 0.753], ["Ca", 0.4813, 0.9083, 0.466], ["Ca", 0.292, 0.3817, 0.417], ["Ca", 0.1585, 0.127, 0.4304], ["O", 0.5806, 0.0912, 0.4636], ["Ca", 0.0899, 0.4879, 0.7134], ["O", 0.5241, 0.8767, 0.5146], ["Ca", 0.2751, 0.2431, 0.5441], ["O", 0.0139, 0.053, 0.6303], ["O", 0.8655, 0.4503, 0.9085], ["Ca", 0.4666, 0.1437, 0.6821], ["O", 0.7035, 0.7348, 0.3833], ["O", 0.8063, 0.0262, 0.5242], ["O", 0.2712, 0.1615, 0.6602], ["O", 0.9294, 0.8404, 0.5772], ["Ca", 0.1433, 0.597, 0.6227], ["Ca", 0.2727, 0.6232, 0.5419], ["Ca", 0.2598, 0.2599, 0.7082], ["O", 0.5531, 0.5262, 0.7435], ["Ca", 0.9912, 0.7002, 0.3903], ["O", 0.1733, 0.9501, 0.7009], ["Ca", 0.3082, 0.9795, 0.3909], ["O", 0.4065, 0.7564, 0.7265], ["Ca", 0.1424, 0.0638, 0.5092], ["Ca", 0.8041, 0.3099, 0.9453], ["O", 0.68, 0.4739, 0.9616], ["Ca", 0.8518, 0.8384, 0.5231], ["Ca", 0.7599, 0.5877, 0.928], ["Ca", 0.3505, 0.9518, 0.7236], ["O", 0.3205, 0.781, 0.3832], ["Ca", 0.2803, 0.2592, 0.9672], ["Ca", 0.0249, 0.0359, 0.9593], ["O", 0.075, 0.2965, 0.6919], ["Ca", 0.5617, 0.7064, 0.7512], ["O", 0.3267, 0.5498, 0.4478], ["O", 0.5391, 0.7729, 0.6267], ["Ca", 0.0601, 0.7208, 0.7923], ["O", 0.6802, 0.4175, 0.4275], ["O", 0.6873, 0.7414, 0.7118], ["O", 0.1266, 0.6372, 0.9724], ["O", 0.9403, 0.8243, 0.7614], ["Ca", 0.3713, 0.965, 0.5497], ["Ca", 0.1551, 0.3389, 0.6398], ["O", 0.2039, 0.2912, 0.458], ["Ca", 0.2741, 0.6202, 0.9334], ["Ca", 0.7327, 0.547, 0.3883], ["Ca", 0.5599, 0.4148, 0.5469], ["Ca", 0.7511, 0.779, 0.4366], ["O", 0.4507, 0.9484, 0.6777], ["O", 0.246, 0.764, 0.8959]]}, "structure_after_r2scan": {"lattice_angstrom": [[11.81, 0.0, 0.0], [0.0, 11.81, 0.0], [0.0, 0.0, 42.548]], "sites_fractional": [["In", 0.003, 0.9791, 0.3513], ["In", 0.2795, 0.235, 0.3548], ["In", 0.9919, 0.4668, 0.3452], ["In", 0.2244, 0.7, 0.3491], ["In", 0.537, 0.0358, 0.3478], ["In", 0.7567, 0.2607, 0.3483], ["In", 0.4651, 0.4881, 0.3459], ["In", 0.7718, 0.7812, 0.3455], ["P", 0.1336, 0.3478, 0.3159], ["P", 0.3819, 0.1202, 0.3134], ["P", 0.1303, 0.8622, 0.3148], ["P", 0.3676, 0.6224, 0.3102], ["P", 0.621, 0.3796, 0.3142], ["P", 0.8801, 0.1195, 0.3171], ["P", 0.6308, 0.8856, 0.312], ["P", 0.8767, 0.6197, 0.3144], ["In", 0.9982, 0.2434, 0.2787], ["In", 0.2486, 0.9942, 0.2788], ["In", 0.9995, 0.7476, 0.2784], ["In", 0.2417, 0.4893, 0.278], ["In", 0.5012, 0.2517, 0.2779], ["In", 0.7564, 0.0061, 0.2774], ["In", 0.502, 0.7535, 0.278], ["In", 0.7486, 0.5011, 0.2783], ["P", 0.125, 0.125, 0.2429], ["P", 0.375, 0.375, 0.2429], ["P", 0.125, 0.625, 0.2429], ["P", 0.375, 0.875, 0.2429], ["P", 0.625, 0.125, 0.2429], ["P", 0.875, 0.375, 0.2429], ["P", 0.625, 0.625, 0.2429], ["P", 0.875, 0.875, 0.2429], ["In", 0.0, 0.0, 0.2082], ["In", 0.25, 0.25, 0.2082], ["In", 0.0, 0.5, 0.2082], ["In", 0.25, 0.75, 0.2082], ["In", 0.5, 0.0, 0.2082], ["In", 0.75, 0.25, 0.2082], ["In", 0.5, 0.5, 0.2082], ["In", 0.75, 0.75, 0.2082], ["P", 0.125, 0.375, 0.1735], ["P", 0.375, 0.125, 0.1735], ["P", 0.125, 0.875, 0.1735], ["P", 0.375, 0.625, 0.1735], ["P", 0.625, 0.375, 0.1735], ["P", 0.875, 0.125, 0.1735], ["P", 0.625, 0.875, 0.1735], ["P", 0.875, 0.625, 0.1735], ["In", 0.0, 0.25, 0.1388], ["In", 0.25, 0.0, 0.1388], ["In", 0.0, 0.75, 0.1388], ["In", 0.25, 0.5, 0.1388], ["In", 0.5, 0.25, 0.1388], ["In", 0.75, 0.0, 0.1388], ["In", 0.5, 0.75, 0.1388], ["In", 0.75, 0.5, 0.1388], ["P", 0.125, 0.125, 0.1041], ["P", 0.375, 0.375, 0.1041], ["P", 0.125, 0.625, 0.1041], ["P", 0.375, 0.875, 0.1041], ["P", 0.625, 0.125, 0.1041], ["P", 0.875, 0.375, 0.1041], ["P", 0.625, 0.625, 0.1041], ["P", 0.875, 0.875, 0.1041], ["In", 0.0071, 0.9935, 0.0686], ["In", 0.2554, 0.2474, 0.069], ["In", 0.9926, 0.5082, 0.068], ["In", 0.2436, 0.7565, 0.0682], ["In", 0.5045, 0.9933, 0.068], ["In", 0.7494, 0.2508, 0.0707], ["In", 0.4983, 0.5003, 0.0697], ["In", 0.7491, 0.7515, 0.0666], ["P", 0.1241, 0.3722, 0.0353], ["P", 0.3893, 0.1285, 0.033], ["P", 0.1163, 0.8685, 0.0302], ["P", 0.3739, 0.6281, 0.0351], ["P", 0.6211, 0.37, 0.0355], ["P", 0.8768, 0.1248, 0.0381], ["P", 0.6169, 0.8674, 0.0285], ["P", 0.8851, 0.6454, 0.0306], ["In", 0.9774, 0.2656, 0.0029], ["In", 0.2675, 0.9876, 0.0031], ["In", 0.9929, 0.7672, 0.9778], ["In", 0.2199, 0.5287, 0.004], ["In", 0.5525, 0.2093, 0.9972], ["In", 0.7598, 0.0011, 0.0008], ["In", 0.4663, 0.7541, 0.9921], ["In", 0.7616, 0.4951, 0.0065], ["O", 0.5762, 0.5022, 0.5034], ["O", 0.8531, 0.4734, 0.7136], ["O", 0.3587, 0.3789, 0.3711], ["O", 0.7482, 0.9421, 0.6382], ["O", 0.5196, 0.5363, 0.3894], ["O", 0.4243, 0.5736, 0.5688], ["Ca", 0.3263, 0.4134, 0.5889], ["Ca", 0.2578, 0.9004, 0.9318], ["Ca", 0.5005, 0.7424, 0.6795], ["Ca", 0.7727, 0.5048, 0.5135], ["O", 0.9103, 0.8452, 0.3693], ["O", 0.9244, 0.4796, 0.4823], ["O", 0.117, 0.57, 0.3695], ["Ca", 0.2847, 0.3794, 0.4803], ["Ca", 0.4347, 0.3467, 0.7413], ["O", 0.8605, 0.598, 0.4215], ["Ca", 0.206, 0.654, 0.8536], ["O", 0.3237, 0.9288, 0.4447], ["Ca", 0.6603, 0.5185, 0.7061], ["Ca", 0.7531, 0.896, 0.6889], ["Ca", 0.588, 0.1937, 0.5848], ["Ca", 0.846, 0.4047, 0.4388], ["Ca", 0.1143, 0.8319, 0.577], ["O", 0.4465, 0.3125, 0.6911], ["Ca", 0.1003, 0.7397, 0.6891], ["O", 0.8084, 0.1713, 0.5895], ["O", 0.2215, 0.6633, 0.8024], ["Ca", 0.5515, 0.6824, 0.5311], ["O", 0.2634, 0.4295, 0.727], ["O", 0.8863, 0.9157, 0.9785], ["O", 0.274, 0.1481, 0.497], ["O", 0.7415, 0.6711, 0.5388], ["Ca", 0.8778, 0.6764, 0.7274], ["Ca", 0.8266, 0.0647, 0.4733], ["Ca", 0.4865, 0.4668, 0.9696], ["Ca", 0.3341, 0.1439, 0.6112], ["Ca", 0.9736, 0.9322, 0.7296], ["O", 0.5407, 0.5336, 0.6658], ["O", 0.1622, 0.0117, 0.5561], ["Ca", 0.6171, 0.2854, 0.4772], ["O", 0.8567, 0.419, 0.5533], ["O", 0.52, 0.1504, 0.6347], ["Ca", 0.0109, 0.4987, 0.9479], ["O", 0.1747, 0.2576, 0.5935], ["Ca", 0.512, 0.5372, 0.4532], ["O", 0.0771, 0.638, 0.7402], ["Ca", 0.82, 0.2251, 0.5365], ["O", 0.0793, 0.8641, 0.9415], ["O", 0.0879, 0.6017, 0.5707], ["O", 0.4981, 0.9501, 0.3881], ["O", 0.915, 0.668, 0.9415], ["Ca", 0.5056, 0.7429, 0.3926], ["Ca", 0.9803, 0.9166, 0.4323], ["Ca", 0.0442, 0.735, 0.9038], ["Ca", 0.5145, 0.3284, 0.4044], ["O", 0.6277, 0.1709, 0.373], ["Ca", 0.5784, 0.3314, 0.6501], ["O", 0.5899, 0.0073, 0.5741], ["O", 0.016, 0.6598, 0.8494], ["O", 0.2839, 0.4456, 0.9645], ["Ca", 0.8778, 0.6287, 0.5764], ["Ca", 0.2615, 0.7404, 0.4387], ["O", 0.9911, 0.418, 0.6167], ["O", 0.7873, 0.957, 0.4301], ["O", 0.0493, 0.5695, 0.6729], ["O", 0.437, 0.3183, 0.4514], ["O", 0.0275, 0.2177, 0.5329], ["O", 0.3506, 0.9467, 0.6053], ["O", 0.0804, 0.7488, 0.4306], ["O", 0.2336, 0.4125, 0.5323], ["O", 0.6043, 0.3902, 0.5992], ["Ca", 0.3658, 0.4789, 0.6796], ["Ca", 0.0376, 0.1234, 0.5829], ["O", 0.4085, 0.2542, 0.5714], ["O", 0.2922, 0.16, 0.3987], ["Ca", 0.0466, 0.4034, 0.5639], ["O", 0.8573, 0.3872, 0.3711], ["O", 0.3561, 0.1243, 0.7319], ["O", 0.0883, 0.0144, 0.3914], ["O", 0.7892, 0.5751, 0.6197], ["Ca", 0.3789, 0.1278, 0.4553], ["Ca", 0.8643, 0.2722, 0.7038], ["O", 0.8164, 0.2572, 0.4766], ["Ca", 0.0607, 0.0838, 0.6768], ["O", 0.1174, 0.5418, 0.9032], ["O", 0.695, 0.1435, 0.9766], ["Ca", 0.9791, 0.4961, 0.8729], ["Ca", 0.8006, 0.374, 0.6019], ["O", 0.2619, 0.4621, 0.636], ["Ca", 0.358, 0.7356, 0.6005], ["O", 0.0146, 0.0761, 0.4615], ["Ca", 0.6387, 0.0443, 0.4156], ["O", 0.5559, 0.7285, 0.4437], ["Ca", 0.8857, 0.4912, 0.6577], ["O", 0.4546, 0.6456, 0.9546], ["O", 0.3596, 0.8761, 0.9755], ["Ca", 0.2564, 0.9322, 0.6505], ["Ca", 0.0051, 0.3097, 0.4866], ["Ca", 0.5998, 0.0403, 0.5223], ["O", 0.894, 0.4068, 0.9856], ["O", 0.6264, 0.2414, 0.5297], ["O", 0.2747, 0.7764, 0.5543], ["Ca", 0.815, 0.1219, 0.6422], ["O", 0.8844, 0.7992, 0.4748], ["O", 0.2123, 0.0745, 0.9626], ["Ca", 0.5393, 0.9453, 0.623], ["Ca", 0.9767, 0.6433, 0.4639], ["Ca", 0.5997, 0.5833, 0.6163], ["O", 0.9713, 0.215, 0.9566], ["O", 0.8708, 0.0699, 0.6995], ["O", 0.4636, 0.2797, 0.9616], ["Ca", 0.7742, 0.9798, 0.5805], ["Ca", 0.93, 0.8589, 0.6333], ["O", 0.1496, 0.7776, 0.6327], ["O", 0.9192, 0.8105, 0.6896], ["O", 0.7714, 0.3092, 0.6594], ["Ca", 0.26, 0.6108, 0.7538], ["Ca", 0.4905, 0.8859, 0.4668], ["Ca", 0.2414, 0.4522, 0.4122], ["Ca", 0.1175, 0.1625, 0.4247], ["O", 0.5685, 0.0783, 0.4645], ["Ca", 0.0636, 0.4686, 0.7154], ["O", 0.5014, 0.8661, 0.5173], ["Ca", 0.2456, 0.2253, 0.5439], ["O", 0.9923, 0.0403, 0.6304], ["O", 0.8612, 0.4459, 0.9112], ["Ca", 0.4392, 0.1209, 0.6822], ["O", 0.6899, 0.7199, 0.3832], ["O", 0.7906, 0.0145, 0.5248], ["O", 0.2471, 0.1372, 0.6608], ["O", 0.9157, 0.8306, 0.578], ["Ca", 0.1141, 0.581, 0.6242], ["Ca", 0.2463, 0.6021, 0.54], ["Ca", 0.2408, 0.2425, 0.7078], ["O", 0.5364, 0.5028, 0.7456], ["Ca", 0.9854, 0.6859, 0.3909], ["O", 0.1474, 0.9298, 0.7027], ["Ca", 0.2956, 0.9606, 0.3945], ["O", 0.382, 0.7342, 0.7277], ["Ca", 0.1115, 0.0589, 0.5067], ["Ca", 0.7992, 0.3071, 0.9477], ["O", 0.6783, 0.476, 0.9632], ["Ca", 0.8359, 0.8267, 0.5238], ["Ca", 0.7572, 0.5861, 0.9289], ["Ca", 0.3248, 0.9314, 0.7244], ["O", 0.3084, 0.762, 0.3869], ["Ca", 0.2838, 0.2547, 0.9658], ["Ca", 0.0214, 0.0329, 0.9592], ["O", 0.0526, 0.277, 0.6932], ["Ca", 0.5385, 0.6843, 0.7516], ["O", 0.309, 0.5545, 0.4524], ["O", 0.5132, 0.7519, 0.6275], ["Ca", 0.0378, 0.7062, 0.7929], ["O", 0.6614, 0.4073, 0.4304], ["O", 0.6645, 0.7196, 0.7132], ["O", 0.1249, 0.6318, 0.9745], ["O", 0.9173, 0.808, 0.7634], ["Ca", 0.354, 0.9408, 0.5508], ["Ca", 0.1267, 0.3208, 0.6407], ["O", 0.1355, 0.3397, 0.4442], ["Ca", 0.2672, 0.6135, 0.9342], ["Ca", 0.7151, 0.5334, 0.3903], ["Ca", 0.5306, 0.3989, 0.5479], ["Ca", 0.7477, 0.7675, 0.4355], ["O", 0.427, 0.9264, 0.6789], ["O", 0.239, 0.757, 0.8975]]}, "definitions": "The barrier for holes is the channel's valence edge less the insulator's, and that for electrons is the insulator's conduction edge less the channel's. By our own rule, the glass's valence edge passes over one filled level for every 20 anions, which in oxides usually puts it 0.2 to 0.7 eV under the highest, and with nitrogen can put it further. Its conduction edge passes over up to as many empty levels that are spread over fewer than ten atoms.", "run_times": ["r²SCAN and HSE06 on the channel's crystal in our DFT code (8 atoms): 28 s on 16 vCPUs (AMD EPYC).", "melt, quench and vibrations of the glass with PET-MAD, 6 runs (112 atoms): 1,870 to 2,284 s each on 4 vCPUs (AMD EPYC).", "r²SCAN relaxation of the glass in our DFT code, 6 runs (112 atoms): 133 to 741 s each on 16 vCPUs (AMD EPYC).", "levels of the glass in our DFT code, once with HSE06 and twice with dielectric-dependent PBE0, 6 runs (112 atoms): 326 to 710 s each on 16 vCPUs (AMD EPYC, Intel Xeon).", "melt and quench of the insulator on the channel with PET-MAD, 10 runs (254 atoms): 542 to 1,240 s each on 16 vCPUs (AMD EPYC, Intel Xeon).", "r²SCAN relaxation of the stack in our DFT code, 10 runs (254 atoms): 349 to 692 s each on 16 vCPUs (AMD EPYC, Intel Xeon)."]}